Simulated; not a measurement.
{"formula": "MgCdTe2", "space_group": "Pmc2_1", "property": "refractive index and optical absorption", "method": {"name": "r²SCAN+rVV10 by independent particles, moved to HSE06's gap, without excitons, local fields, phonons or spin–orbit coupling", "program": "dft", "known_error": "In our tests on 54 crystals with direct gaps over 1.2 eV, it missed the refractive index measured below the gap by 3% on average, while Abbe numbers were about a quarter too high, and absorption near the edge was often only half the measured."}, "notes": ["The onsets share the error of HSE06's gap. In our tests on 150 semiconductors to which it gave 1 to 4 eV, HSE06 missed the measured gap by 0.3 eV on average, and was up to about 1 eV too narrow in ionic ones.", "The remaining notes are on the crystal's structure and ground state.", "The gap in r²SCAN+rVV10 is typically 20 to 30% too narrow, by our tests.", "With spin–orbit coupling a gap in r²SCAN+rVV10 is usually too narrow, so it needn't be nearer the real one than the gap without."], "caution": "Some of these results are doubtful; see the notes after them.", "structure": {"cell": {"a": 4.588, "b": 7.908, "c": 7.498}, "sites": [["Mg", "2a", 0, 0.1665, 0], ["Cd", "2b", 0.5, 0.3332, 0.4986], ["Te", "2a", 0, 0.1639, 0.6283], ["Te", "2b", 0.5, 0.3293, 0.1211]], "relaxed_in": "r²SCAN+rVV10", "starting_structure": "a calculated one from the Alexandria database"}, "values": {"refractive_index_at_long_wavelengths": 2.45, "electronic_permittivity": 6.0, "refractive_index_at_589_nm": 2.67, "refractive_index_at_589_nm_by_polarisation": {"along a": 2.67, "along b": 2.66, "along c": 2.68}, "birefringence_at_long_wavelengths": 0.013, "birefringence_at_589_nm": 0.014, "abbe_number": null, "onset_of_direct_absorption_at_1_per_μm_eV": 2.46, "onset_above_band_gap_eV": 0.05, "onset_of_direct_absorption_at_10_per_μm_eV": 3.42, "direct_absorption_at_589_nm_per_μm": 0, "efficiency_of_an_ideal_solar_cell_0.5_μm_thick_by_direct_absorption_percent": 12.9}, "ground_state": {"method": "r²SCAN+rVV10", "program": "dft", "energy_above_hull_meV_per_atom": 4, "magnetic_order": "none"}, "notes_on_the_results": {"notes": ["Every transition is moved up by 0.35 eV, which makes the least direct gap 2.42 eV, as in HSE06. That is also its band gap.", "The transition across r²SCAN+rVV10's least direct gap, at Γ, is allowed: its Kane energy 2|p|²/m is 7.35 eV, as a mean over polarisations (12 along a, 11 along b and 0.00 along c). That is summed over the 2 transitions within about 0.03 eV of the lowest. Another strong transition lies only 0.06 eV higher, and isn't counted.", "The polarisations' onsets lie close together: their spread, from where one reaches 1 per μm to where all do, is 0.06 eV.", "Up to 9 eV, the mean ε₂, smoothed, has peaks of 10 at 4.7 eV and 10 at 6.1 eV.", "The mean index rises by 0.2483 from 656 to 486 nm, for an Abbe number of 6.7, which doesn't count, since the crystal absorbs at or near those wavelengths.", "Sunlight (AM1.5G) offers 7.3 mA/cm² above the band gap of 2.42 eV, of which a film 500 nm thick on a mirror, with no reflection at its front, absorbs 6.6. With only the radiative loss of a perfect absorber with that gap, a film's efficiency would be 12.9%.", "Spin–orbit coupling, which is left out, narrows the least direct gap by 0.29 eV, and may move the onsets by as much."]}, "run_times": {"this_property": ["HSE06 single point with band energies (8 atoms, 45 k-points, bands at 2 k-points): 23 s on 16 vCPUs (AMD EPYC).", "r²SCAN+rVV10 single point with independent-particle optics, 2 runs (8 atoms, 60 k-points): 17 s (1 k-point for the optics, 17 empty bands) and 2.0 min (47 empty bands) on 4 vCPUs (AMD EPYC).", "Together these used 15 vCPU-minutes."]}}